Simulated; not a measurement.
{"formula": "GeS2", "space_group": "P4_2/nmc", "property": "Seebeck coefficient against doping and temperature", "of": {"carriers": "holes"}, "method": {"name": "Boltzmann equation at a constant relaxation time, on r²SCAN's bands with spin–orbit coupling and without rVV10", "program": "The DFT code and BoltzTraP2 26.3.1", "known_error": "In our only tests with gaps over 1 eV in r²SCAN, on three oxides and TiCoSb, whose gaps reach 2.2 eV, it fell short of all 14 measured coefficients, typically by a third. Our checks add no k-points between the lines that a note describes, so a value can occasionally be off by several times what they show, above all where many bands cross near an edge, as in a supercell."}, "notes": ["Each mass is that of one parabolic band with as many holes and the same conductivity or Seebeck coefficient.", "While one sign of carrier conducts, the coefficient depends on how the relaxation time changes with energy, and not on its length. The second set of values has scattering in proportion to the density of states, which in doped crystals missed measurements by more, nearly always falling short, and sometimes had the wrong sign.", "Doping only moves the Fermi level in the static crystal's bands, which is crude at 10²¹ per cm³. Phonon drag and polarons are left out, and whether the crystal can be so doped or so heated isn't calculated.", "The remaining notes are on the crystal's structure and ground state.", "A real form can lie above another if it is made at high pressure or temperature. DFT can also misrank two forms, as r²SCAN puts rutile above anatase, and hcp Co above bcc.", "The gap in r²SCAN+rVV10 is typically 20 to 30% too narrow, by our tests."], "caution": "Some of these results are doubtful; see the notes after them.", "structure": {"origin_choice": 2, "cell": {"a": 3.476, "c": 11.006}, "sites": [["Ge", "2a", 0.75, 0.25, 0.75], ["S", "4d", 0.25, 0.25, 0.1221]], "relaxed_in": "r²SCAN+rVV10", "starting_structure": "a calculated one from the Materials Project"}, "values": {"net_doping_per_cm3": [1e+18, 1e+19, 1e+20, 1e+21], "seebeck_coefficient_microvolt_per_K": {"300 K": [692, 494, 295, 106], "600 K": [755, 557, 359, 164], "900 K": [791, 594, 395, 198]}, "seebeck_coefficient_with_scattering_by_density_of_states_microvolt_per_K": {"300 K": [685, 487, 288, 96], "600 K": [741, 543, 344, 147], "900 K": [750, 577, 379, 182]}, "seebeck_coefficient_by_axis_microvolt_per_K": {"a": {"300 K": [692, 494, 295, 105], "600 K": [755, 557, 359, 164], "900 K": [791, 593, 395, 198]}, "c": {"300 K": [773, 574, 375, 171], "600 K": [835, 636, 437, 230], "900 K": [836, 674, 476, 274]}}, "conductivity_over_relaxation_time_1e18_per_ohm_m_s": {"300 K": [0.026, 0.26, 2.6, 25], "600 K": [0.025, 0.25, 2.5, 24], "900 K": [0.023, 0.23, 2.3, 23]}, "conductivity_over_relaxation_time_by_axis_1e18_per_ohm_m_s": {"a": {"300 K": [0.039, 0.39, 3.9, 37], "600 K": [0.037, 0.37, 3.7, 36], "900 K": [0.035, 0.35, 3.5, 34]}, "c": {"300 K": [0.00012, 0.0012, 0.012, 0.19], "600 K": [0.00022, 0.0022, 0.022, 0.27], "900 K": [0.0003, 0.0029, 0.03, 0.34]}}, "undoped_seebeck_coefficient_microvolt_per_K": {"900 K": -472}, "undoped_seebeck_coefficient_with_scattering_by_density_of_states_microvolt_per_K": {"900 K": -805}, "undoped_seebeck_coefficient_by_axis_microvolt_per_K": {"a": {"900 K": -370}, "c": {"900 K": -903}}, "undoped_conductivity_over_relaxation_time_1e18_per_ohm_m_s": {"900 K": 0.00097}, "undoped_conductivity_over_relaxation_time_by_axis_1e18_per_ohm_m_s": {"a": {"900 K": 0.0012}, "c": {"900 K": 0.00056}}, "undoped_carriers_of_each_sign_per_cm3": {"900 K": 9200000000000000.0}, "fermi_level_below_the_valence_band_top_eV": {"300 K": [-0.16, -0.1, -0.03, 0.06], "600 K": [-0.35, -0.23, -0.11, 0.04], "900 K": [-0.56, -0.38, -0.2, 0.0]}, "conductivity_mass_in_electron_masses": {"300 K": [1.1, 1.1, 1.1, 1.1], "600 K": [1.1, 1.1, 1.1, 1.2], "900 K": [1.2, 1.2, 1.2, 1.2]}, "seebeck_mass_in_electron_masses": {"300 K": [4.7, 4.6, 4.6, 3.8], "600 K": [3.8, 3.8, 3.8, 3.5], "900 K": [3.4, 3.4, 3.3, 3.2]}, "highest_power_factor_over_relaxation_time_1e10_W_per_m_K2_s": {"300 K": 32, "600 K": 64, "900 K": 89}, "doping_at_that_power_factor_per_cm3": {"300 K": 4e+20, "600 K": 1e+21, "900 K": 1e+21}, "seebeck_coefficient_at_that_power_factor_microvolt_per_K": {"300 K": 169, "600 K": 167, "900 K": 198}, "gap_of_these_bands_eV": 1.54}, "ground_state": {"method": "r²SCAN+rVV10", "program": "dft", "energy_above_hull_meV_per_atom": 26, "magnetic_order": "none"}, "notes_on_the_results": {"notes": ["The bands have a gap of 1.54 eV, against a gap of 1.53 eV without spin–orbit coupling.", "Within 0.3 eV of their top, the valence bands have maxima at a point near k = (0.42, 0, 0.28) (4 valleys) and at Γ (one valley, 0.24 eV lower). Here k is in the reciprocal axes of the conventional cell. Valleys with a barrier of under 15 meV between them count as one. Where two bands cross, the interpolation can make the crossing look like a valley.", "The sums count the calculated bands' states within 1.2 eV of the band edges, with BoltzTraP2's limit on the Fermi function's argument (fd._FD_XMAX) set to 60. For the second set, our script finds the mean squared velocity at each energy in bins of 0.005 meV, on up to eight randomly shifted k-meshes.", "BoltzTraP2 interpolated the bands from 739 k-points that symmetry leaves distinct, and misses further points near the edges by about 1 meV. The crystal's lattice planes lie up to 11.0 Å apart, so each k-point near a band edge was put on a line of 16 across the zone, at right angles to those planes. As a check, the sums were repeated with lines of half as many, and with a Fourier series that is smoother from one line to the next, each time with other random shifts. That changes the given tables of Seebeck coefficients and conductivities by 1% or less, with a coefficient's size taken as at least 86 μV/K and at most 500.", "At 900 K and light doping, the undoped crystal's own electrons and holes shrink the second set's values. Those values then hang on the gap.", "The undoped values hang on the gap, and the coefficient above all on the assumption that electrons and holes have the same relaxation time. At 900 K they hold only for a perfect crystal, since a real one's defects can outnumber so few carriers. At 300 and 600 K so few carriers cross the gap that they aren't given.", "The values without an axis are for grains of all orientations side by side. It can conduct under 5% as well along c as it does at best, so the coefficient there is of little use.", "The highest power factor is sought among the dopings of 10¹⁷ to 10²¹ per cm³ that give the coefficient the carriers' own sign, and leave the Fermi level within 0.5 eV of the gap. At 900 K it is still rising at one of those limits.", "The remaining notes are on the crystal's structure and ground state.", "The crystal lies 26 meV per atom above another structure of this formula, a measured one (COD 1528803) in space group I-42d, whose strongest bonds, judged by their lengths, form a three-dimensional network."]}, "run_times": {"this_property": ["r²SCAN single point, 2 runs (6 atoms): 6 s (64 k-points) and 7 s (288 k-points) on 4 vCPUs (AMD EPYC).", "r²SCAN single point with band energies, 2 runs (6 atoms, 64 k-points): 7 s (bands at 21 k-points) and 8 s (bands at 67 k-points) on 4 vCPUs (AMD EPYC).", "r²SCAN+SOC single point with band energies, 3 runs (6 atoms, 64 k-points): from 8 s (bands at 44 k-points) to 12 s (bands at 116 k-points) on 16 vCPUs (AMD EPYC), summing to 30 s.", "r²SCAN+SOC single point with band energies, 3 runs (6 atoms, 64 k-points, bands at 170 k-points): 31 to 67 s each on 4 vCPUs (Intel Xeon), summing to 2.4 min.", "BoltzTraP2, band interpolation and Boltzmann transport, 3 runs (6 atoms, 9 bands): from 22 s (397 irreducible k-points) to 34 s (739 irreducible k-points) on 4 vCPUs (AMD EPYC), summing to 80 s.", "BoltzTraP2, band interpolation and search for valleys (6 atoms, 9 bands, 235 irreducible k-points): 2 s on 4 vCPUs (Intel Xeon).", "Together these used 25 vCPU-minutes."]}}